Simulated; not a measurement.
{"material": "amorphous SiO₂/largely crystalline HfO₂ with an oxide layer of 50% Gd and 50% Nb", "family": "dipole layers between amorphous silica and largely crystalline hafnia", "design": {"dopant": "Nb", "codopant": "Gd", "share": 50}, "added_cations_1e14_per_cm2": {"Gd": 3.63, "Nb": 3.63}, "method": "Learned potentials made this structure. NEP89 quenched the two films, and PET-MAD relaxed them, and then, with every mass set to 25 u, melted the middle of the stack at 5000 K, held it at 3200 K for 4.5 ps, cooled it to 1400 K in 9 ps and then to 100 K, and relaxed it. r²SCAN in VASP at 420 eV (PAW, Γ point, dipole correction) then relaxed it for up to 12 steps, towards 0.12 eV/Å. Atoms tagged 0 stayed where the potentials put them, and those tagged 2 moved as one body. A threshold shift is the vacuum step of a blank, which is the same stack with a layer of HfO₂, less this stack's. The learned potential is poor for open 4f shells, so it melted Y in place of Gd, and only the DFT relaxation tells the two apart. There Gd is trivalent, with its 4f electrons held in the core, so their levels are left out of the gap. Our DFT code has no PAW file of Eu, Gd or Yb with 4f in the core, so VASP calculated these cells. The undoped ones are our DFT code's.", "check_against_measurements": "This method missed its check: for six elements, differences between mean shifts were 0.32 V off, where 0.25 was allowed and predicting no change gives 0.44. That supports a large change's direction, and not its size. The other quantities are unchecked. Measured with Gd alone, in other stacks: about −0.35 V from a cap of unknown dose, though +0.11 V without the gate's silicon overlayer (Caraveo-Frescas et al., Applied Physics Letters, 2012). No measured shift was compared for Nb.", "limits": "There is no silicon channel, gate metal or fixed charge, and the layer was put at the interface by hand. The potentials have no explicit long-range electrostatics. PET-MAD's energies favour large dipoles more than r²SCAN's do, so it probably exaggerates differences between layers. The slab's free faces can set its gap. The melt's height is fixed by an assumed volume for each oxide, which the added thickness mostly repeats.", "note": "This is one small glass. Its step scatters from glass to glass by 0.6 to 1.2 V, depending on the layer, so only the mean of many is a prediction. A state's shares are of its weight inside VASP's PAW spheres, and another division would give other shares.", "zero_of_the_shifts": "The blank only adds HfO₂ to HfO₂, which should shift nothing, yet its vacuum step lies 0.26 ± 0.05 V from that of the stack with no layer, for an unknown cause. So the zero of these shifts is unsure by about that much, and those from the blank were mostly more negative than the measured ones. This layer's mean shift is negative from the blank and positive from the stack with no layer, so the calculation doesn't show which way it moves a threshold.", "threshold_shift_of_all_cells_V": {"mean": -0.213, "standard_error": 0.074, "cells": 127, "mean_from_the_stack_with_no_layer": 0.05}, "r2SCAN": {"vacuum_step_hafnia_less_silica_eV": -2.074, "slab_gap_eV": 2.76, "highest_filled_state_shares": {"Si": 0.01, "O": 0.94, "Hf": 0.0, "Gd": 0.05, "Nb": 0.0}, "lowest_empty_state_shares": {"Si": 0.0, "O": 0.13, "Hf": 0.02, "Gd": 0.01, "Nb": 0.84}, "threshold_shift_V": 0.548, "largest_force_left_eV_per_angstrom": 0.081, "dopants": {"Gd": {"effective_coordination_number": 4.8, "oxygen_bond_angstrom": 2.251, "share_of_its_oxygens_on_Si": 0.39, "share_of_its_oxygens_on_Hf": 0.44}, "Nb": {"effective_coordination_number": 4.68, "oxygen_bond_angstrom": 1.935, "share_of_its_oxygens_on_Si": 0.24, "share_of_its_oxygens_on_Hf": 0.47}}, "Si_O_Si_bridges": 43, "oxygens_on_one_Si": 10, "O_O_bonds": 0}, "structure_from_the_learned_potentials": {"cell_angstrom": [10.5, 10.5, 30.0], "elements": "Si Si O O Si O Si O Si Si O O O O O O Si O O Si O O Si O O O O O Si O O O O Si O O Si Si O O Si O Si Si O O Si Si O O O O O O Si O O O O O O O Si O O Si O Si Si O O Si O O O Hf Hf O Hf Hf O Hf Hf O O O O O O Hf O O O O O O O O O Hf Hf O O O Hf Hf O O O Hf O O O O Hf O Hf O O Hf Hf O Hf Hf Hf Hf O O O O O Hf O Hf O O O O O Hf O O O Hf O O O O Gd Nb O Nb Gd O O O O O Gd Nb Gd O Nb O O O O O", "tags": "101011110001111000100001101100000001100111100011101010011100011000010001112212221112122122111221222121121112122221211122121121211122221121211122111111111111111111111111", "positions_angstrom": [[0.258, 4.973, 11.238], [3.743, 7.962, 6.401], [8.912, 8.115, 13.205], [6.683, 7.696, 8.296], [8.323, 4.526, 13.293], [1.349, 8.028, 9.617], [0.932, 2.804, 15.322], [2.704, 5.632, 9.431], [7.82, 4.75, 7.454], [2.595, 2.684, 7.73], [5.491, 1.182, 6.567], [4.406, 1.274, 10.851], [4.362, 5.594, 12.615], [2.144, 3.918, 14.99], [10.042, 3.519, 15.57], [7.615, 5.301, 8.972], [2.109, 6.927, 8.71], [10.08, 1.79, 8.567], [6.054, 6.692, 10.734], [6.416, 6.373, 9.18], [4.412, 10.348, 8.529], [3.906, 3.559, 8.05], [4.159, 0.345, 6.993], [0.896, 1.819, 14.025], [6.215, 7.31, 13.251], [9.396, 4.462, 7.29], [3.611, 2.994, 12.77], [6.022, 9.755, 10.482], [6.806, 7.455, 6.684], [1.114, 6.364, 7.578], [6.284, 1.548, 9.064], [2.072, 2.208, 9.166], [2.573, 7.153, 5.549], [4.028, 4.717, 9.17], [5.128, 5.672, 8.518], [0.131, 3.797, 10.13], [10.232, 7.858, 9.78], [6.64, 1.864, 7.498], [7.368, 5.939, 6.428], [1.828, 4.871, 11.846], [1.122, 0.902, 12.696], [9.732, 4.724, 12.467], [9.381, 9.432, 12.345], [9.496, 8.738, 6.756], [3.752, 9.564, 6.101], [1.523, 3.654, 7.057], [4.052, 1.455, 12.42], [0.568, 2.276, 9.794], [4.246, 4.099, 10.618], [0.493, 5.216, 5.361], [7.031, 4.952, 12.373], [6.892, 3.44, 7.221], [2.705, 0.553, 12.666], [9.544, 8.254, 8.317], [1.056, 6.641, 5.986], [10.237, 6.34, 10.457], [9.575, 8.907, 10.815], [0.616, 1.514, 11.249], [3.296, 7.754, 7.965], [2.926, 1.389, 6.84], [8.011, 1.134, 7.101], [0.29, 10.022, 12.886], [3.406, 4.408, 11.991], [10.473, 7.84, 5.804], [5.292, 7.533, 6.068], [9.605, 1.288, 7.073], [10.063, 10.273, 6.691], [5.292, 0.458, 9.752], [0.107, 3.94, 6.353], [7.954, 8.522, 6.214], [10.096, 2.412, 5.964], [5.89, 6.061, 12.24], [0.309, 2.256, 20.927], [8.584, 9.242, 20.919], [1.914, 4.038, 22.822], [8.634, 0.537, 24.204], [9.83, 4.117, 20.592], [4.632, 7.543, 22.629], [3.387, 0.539, 24.214], [6.048, 2.289, 23.103], [3.26, 9.303, 20.506], [4.626, 0.719, 17.012], [1.669, 2.261, 18.925], [9.885, 4.041, 22.618], [8.132, 3.597, 19.834], [9.884, 0.54, 22.622], [4.683, 2.292, 24.58], [5.779, 9.29, 20.952], [4.633, 0.543, 22.626], [0.801, 5.789, 23.104], [6.378, 7.276, 16.19], [3.106, 0.573, 18.543], [5.61, 0.381, 18.797], [9.882, 7.54, 22.619], [1.913, 7.541, 22.824], [8.053, 0.844, 19.716], [9.931, 2.292, 24.578], [7.491, 9.29, 24.628], [7.491, 5.785, 24.633], [7.225, 9.364, 19.443], [6.048, 9.289, 23.106], [3.108, 2.29, 20.459], [6.454, 1.336, 16.532], [2.241, 2.29, 24.639], [9.644, 7.51, 20.53], [9.776, 0.428, 20.564], [0.523, 4.03, 19.003], [2.242, 9.29, 24.638], [5.629, 7.717, 18.794], [3.386, 7.539, 24.215], [7.163, 0.539, 22.812], [4.633, 4.047, 22.628], [1.913, 0.539, 22.825], [0.6, 9.265, 20.876], [0.8, 2.289, 23.107], [5.64, 2.26, 20.873], [7.274, 5.539, 19.377], [5.766, 5.858, 20.942], [9.932, 9.286, 24.578], [8.637, 7.536, 24.205], [1.759, 5.826, 19.111], [7.49, 2.287, 24.627], [4.345, 0.607, 20.45], [4.382, 7.541, 20.478], [0.8, 9.288, 23.107], [1.752, 9.244, 19.035], [7.163, 4.039, 22.813], [3.272, 5.798, 20.537], [0.545, 0.541, 18.993], [1.518, 2.378, 16.84], [7.16, 7.537, 22.82], [3.386, 4.039, 24.214], [9.932, 5.787, 24.575], [8.636, 4.037, 24.203], [0.621, 5.818, 20.935], [8.592, 9.652, 17.896], [4.683, 5.79, 24.59], [5.703, 4.19, 18.917], [2.24, 5.79, 24.634], [4.416, 4.016, 20.416], [7.074, 9.356, 14.708], [4.352, 9.243, 16.462], [4.685, 9.292, 24.584], [6.046, 5.787, 23.111], [8.046, 7.489, 19.238], [9.454, 0.35, 15.494], [4.131, 2.659, 16.653], [4.114, 5.837, 16.446], [9.748, 5.428, 16.39], [7.725, 7.642, 14.662], [3.017, 4.064, 18.637], [4.798, 7.534, 17.068], [6.196, 9.485, 12.506], [1.498, 5.468, 17.09], [8.346, 5.657, 14.512], [8.629, 5.775, 20.887], [8.168, 10.489, 12.544], [0.493, 7.507, 18.975], [7.597, 1.184, 14.567], [9.834, 9.467, 16.584], [6.939, 2.336, 18.601], [8.164, 5.108, 17.688], [3.055, 4.255, 16.601], [5.276, 0.842, 13.319], [1.127, 9.347, 17.064], [8.03, 3.044, 13.762], [3.092, 7.528, 18.612], [9.286, 7.73, 15.893]]}, "structure_after_r2SCAN": {"cell_angstrom": [10.5, 10.5, 30.0], "elements": "Si Si O O Si O Si O Si Si O O O O O O Si O O Si O O Si O O O O O Si O O O O Si O O Si Si O O Si O Si Si O O Si Si O O O O O O Si O O O O O O O Si O O Si O Si Si O O Si O O O Hf Hf O Hf Hf O Hf Hf O O O O O O Hf O O O O O O O O O Hf Hf O O O Hf Hf O O O Hf O O O O Hf O Hf O O Hf Hf O Hf Hf Hf Hf O O O O O Hf O Hf O O O O O Hf O O O Hf O O O O Gd Nb O Nb Gd O O O O O Gd Nb Gd O Nb O O O O O", "tags": "101011110001111000100001101100000001100111100011101010011100011000010001112212221112122122111221222121121112122221211122121121211122221121211122111111111111111111111111", "positions_angstrom": [[0.256, 4.955, 11.215], [3.743, 7.962, 6.401], [8.927, 8.015, 13.174], [6.683, 7.696, 8.296], [8.298, 4.464, 13.198], [1.348, 8.027, 9.62], [0.865, 2.684, 15.261], [2.706, 5.634, 9.435], [7.82, 4.75, 7.454], [2.595, 2.684, 7.73], [5.491, 1.182, 6.567], [4.457, 1.195, 10.881], [4.344, 5.544, 12.603], [2.039, 3.834, 14.907], [9.942, 3.33, 15.532], [7.615, 5.301, 8.972], [2.109, 6.927, 8.71], [10.08, 1.79, 8.567], [6.023, 6.7, 10.729], [6.416, 6.373, 9.18], [4.412, 10.348, 8.529], [3.906, 3.559, 8.05], [4.159, 0.345, 6.993], [0.866, 1.729, 13.954], [6.186, 7.231, 13.246], [9.396, 4.462, 7.29], [3.593, 2.943, 12.751], [6.097, 9.717, 10.418], [6.806, 7.455, 6.684], [1.114, 6.364, 7.578], [6.284, 1.548, 9.064], [2.072, 2.208, 9.166], [2.573, 7.153, 5.549], [4.028, 4.717, 9.17], [5.128, 5.672, 8.518], [0.124, 3.761, 10.138], [10.23, 7.833, 9.759], [6.64, 1.864, 7.498], [7.368, 5.939, 6.428], [1.82, 4.836, 11.834], [1.106, 0.811, 12.634], [9.728, 4.736, 12.447], [9.355, 9.347, 12.319], [9.496, 8.738, 6.756], [3.752, 9.564, 6.101], [1.523, 3.654, 7.057], [4.039, 1.402, 12.427], [0.567, 2.252, 9.785], [4.238, 4.065, 10.606], [0.493, 5.216, 5.361], [7.013, 4.906, 12.279], [6.892, 3.44, 7.221], [2.694, 0.485, 12.623], [9.544, 8.254, 8.317], [1.056, 6.641, 5.986], [10.251, 6.309, 10.418], [9.535, 8.853, 10.788], [0.606, 1.443, 11.207], [3.296, 7.754, 7.965], [2.926, 1.389, 6.84], [8.011, 1.134, 7.101], [0.281, 9.93, 12.827], [3.388, 4.36, 11.975], [10.473, 7.84, 5.804], [5.292, 7.533, 6.068], [9.605, 1.288, 7.073], [10.063, 10.273, 6.691], [5.329, 0.425, 9.737], [0.107, 3.94, 6.353], [7.954, 8.522, 6.214], [10.096, 2.412, 5.964], [5.865, 6.01, 12.206], [0.266, 2.199, 20.796], [8.563, 9.183, 20.787], [1.862, 3.977, 22.687], [8.581, 0.476, 24.068], [9.778, 4.061, 20.467], [4.58, 7.482, 22.493], [3.335, 0.478, 24.078], [5.996, 2.228, 22.968], [3.244, 9.236, 20.398], [4.614, 0.618, 16.908], [1.634, 2.199, 18.846], [9.832, 3.981, 22.482], [8.04, 3.563, 19.828], [9.831, 0.479, 22.486], [4.631, 2.232, 24.444], [5.76, 9.23, 20.842], [4.58, 0.482, 22.49], [0.748, 5.728, 22.968], [6.39, 7.177, 16.181], [3.1, 0.508, 18.457], [5.588, 0.274, 18.688], [9.83, 7.48, 22.483], [1.861, 7.48, 22.688], [8.022, 0.796, 19.614], [9.879, 2.231, 24.442], [7.439, 9.229, 24.492], [7.438, 5.724, 24.497], [7.206, 9.314, 19.329], [5.996, 9.228, 22.97], [3.068, 2.215, 20.362], [6.427, 1.234, 16.444], [2.188, 2.229, 24.504], [9.61, 7.462, 20.399], [9.741, 0.362, 20.434], [0.456, 3.956, 18.869], [2.189, 9.229, 24.503], [5.594, 7.657, 18.722], [3.333, 7.479, 24.08], [7.11, 0.478, 22.677], [4.581, 3.986, 22.493], [1.86, 0.479, 22.69], [0.567, 9.2, 20.766], [0.748, 2.228, 22.972], [5.588, 2.198, 20.724], [7.216, 5.505, 19.3], [5.732, 5.82, 20.848], [9.88, 9.225, 24.443], [8.584, 7.475, 24.069], [1.722, 5.765, 19.01], [7.437, 2.226, 24.491], [4.322, 0.533, 20.324], [4.352, 7.474, 20.373], [0.747, 9.228, 22.971], [1.747, 9.187, 18.95], [7.111, 3.979, 22.678], [3.24, 5.736, 20.423], [0.551, 0.468, 18.902], [1.484, 2.28, 16.766], [7.107, 7.476, 22.684], [3.333, 3.978, 24.079], [9.879, 5.726, 24.44], [8.584, 3.976, 24.067], [0.588, 5.744, 20.811], [8.681, 9.593, 17.884], [4.63, 5.729, 24.454], [5.618, 4.192, 18.833], [2.187, 5.729, 24.499], [4.345, 3.95, 20.31], [7.059, 9.279, 14.681], [4.335, 9.172, 16.333], [4.632, 9.231, 24.449], [5.993, 5.726, 22.976], [8.012, 7.429, 19.113], [9.514, 0.248, 15.399], [4.112, 2.556, 16.588], [4.075, 5.751, 16.32], [9.699, 5.282, 16.355], [7.71, 7.543, 14.632], [2.958, 3.987, 18.567], [4.748, 7.45, 16.979], [6.113, 9.429, 12.468], [1.47, 5.407, 17.011], [8.27, 5.528, 14.474], [8.615, 5.737, 20.757], [8.14, 10.398, 12.521], [0.472, 7.449, 18.865], [7.633, 1.132, 14.519], [9.894, 9.363, 16.515], [6.885, 2.323, 18.501], [8.074, 4.93, 17.639], [3.018, 4.158, 16.504], [5.228, 0.795, 13.372], [1.211, 9.279, 16.976], [8.035, 2.954, 13.57], [3.06, 7.452, 18.529], [9.3, 7.608, 15.867]]}, "run_times": ["melt and quench of 2 cells with the learned potential PET-MAD, 64 runs (168 atoms): 2,176 to 6,065 s each on 4 vCPUs (AMD EPYC, Intel Xeon).", "r²SCAN relaxation in VASP, 128 runs (168 atoms): 936 to 8,833 s each on 16 vCPUs (AMD EPYC, Intel Xeon).", "HSE06 single point in VASP, 4 runs (168 atoms): 1,689 to 2,091 s each on 16 vCPUs (AMD EPYC)."]}